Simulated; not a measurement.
{"formula": "ZnCN2", "space_group": "I-42d", "property": "point defect", "of": {"defect": "P on N's site"}, "method": {"name": "HSE06 supercell at one k-point, with the atoms relaxed from where r²SCAN left them after a search in PBEsol, and corrected for its size, with r²SCAN's changes of energy in a larger supercell of 160 atoms", "program": "VASP 6.6.1, with our DFT code for the band gap and the permittivities, and pydefect 0.10.1 for the correction", "known_error": "This sort of defect wasn't checked systematically, but donors' levels deeper than 0.1 eV were 0.3 eV from measured ones on average, and anion vacancies' 0.5 eV; it binds localised holes less deeply than our study in r²SCAN, by up to 2 eV in the widest gaps; those tests had no larger supercell and no relaxation in the hybrid."}, "notes": ["Charges from +4 to −2 were calculated, in a supercell of 64 atoms whose images lie 10.3 Å apart. There, at one mean-value k-point, away from Γ, VASP relaxed 23 defect structures with PBEsol, and then, with r²SCAN, the best at each charge that the defect held. A relaxation stops, often at its first step in the second functional, once it is predicted to gain under 4 meV more in the first or 8 meV in the second, and that gain is counted. One that runs out of steps may have up to 50 meV left. The size correction (after Kumagai and Oba) uses a static permittivity of 5.7 to 8.7 by axis.", "An electron that might trap itself beside it wasn't sought. Only the nearest neighbours are listed, so longer bonds may be left out.", "The remaining notes are on the crystal's structure and ground state.", "The gap in r²SCAN is typically 20 to 30% too narrow, by our tests."], "caution": "Some of these results are doubtful; see the notes after them.", "structure": {"cell": {"a": 8.786, "c": 5.411}, "sites": [["Zn", "8d", 0.0464, 0.25, 0.125], ["C", "8d", 0.5685, 0.25, 0.125], ["N", "16e", 0.0723, 0.6912, 0.4202]], "relaxed_in": "r²SCAN", "starting_structure": "a measured one from the Crystallography Open Database"}, "values": {"host_band_gap_eV": 4.92, "stable_charges": null, "transition_levels": [{"charges": "+3/+2", "above_valence_band_eV": 0.16, "below_conduction_band_eV": 4.76}, {"charges": "+2/0", "above_valence_band_eV": 0.84, "below_conduction_band_eV": 4.08}, {"charges": "0/-1", "above_valence_band_eV": null, "below_conduction_band_eV": null}, {"charges": "-1/-2", "above_valence_band_eV": null, "below_conduction_band_eV": null}]}, "ground_state": {"method": "r²SCAN", "program": "our DFT code", "energy_above_hull_meV_per_atom": 0, "magnetic_order": "none"}, "notes_on_the_results": {"notes": ["VASP then relaxed the perfect cell and eight of the defect's structures in HSE06, on the same lattice. The perfect cell's atoms moved by up to 0.01 Å, which gained 0.06 eV, and the defect's structures were given the same moves beforehand. The valence-band top is the perfect cell's highest level, moved by r²SCAN's step from its k-point to the true top. The gap of 4.92 eV is HSE06's by our DFT code on r²SCAN's structure, plus the 0.02 eV by which relaxing widened it at the cell's k-point.", "The study in r²SCAN has these doubts. At a charge of −1, but for the move of the conduction-band bottom to HSE06's, electrons are bound hardly more deeply than in the perfect crystal, if at all, and may lie on the host. So that charge isn't counted. Whether a charge more negative than 0 is stable isn't known, since that turns on an energy that this method can't give. The hybrid started only from its structures, so a level beside a charge of −1 isn't settled here either.", "With r²SCAN, VASP also relaxed the states that are stable or nearly so in a larger supercell, of 160 atoms whose images lie 13.6 Å apart, and corrected them likewise. That changed their energies by −0.06 eV at +1, −0.03 eV at 0, −0.01 eV at −1 and +0.11 eV at −2. HSE06 wasn't run in that cell, and its energies at those charges are given the same changes. A still larger cell might move a level by up to as much again, either way.", "As the Fermi level rises through the gap, the defect's charge seems to go from +3 to +2, then 0, then −1, then −2. (+3/+2) lies 0.16 eV above the valence-band top and 4.76 eV below the conduction-band bottom. (+2/0) lies 0.84 eV above the valence-band top and 4.08 eV below the conduction-band bottom. It takes more than one electron at once, but there the charge +1 lies 0.08 eV higher, so near that a negative U isn't shown. (0/−1) isn't settled, and came out 4.29 eV above the valence-band top and 0.63 eV below the conduction-band bottom. (−1/−2) isn't settled, and came out 4.77 eV above the valence-band top and 0.14 eV below the conduction-band bottom.", "Counting from the valence-band top, the study from r²SCAN's energies, in HSE06's gap of 4.90 eV on r²SCAN's structure, has (+1/0) at 1.02 eV; (0/−1) at 4.18 eV; (−1/−2) at 4.68 eV. That study's energy at a charge of +1 isn't plain r²SCAN's, whose self-interaction tends to spread a carrier. The trapped hole's energy is taken from its orbital, as calculated in the same structure without that carrier. Not all of that study's levels are settled.", "At a charge of 0, it has 1 C at 1.65 Å and 2 Zn at 2.29 to 2.32 Å, where N had 1 C at 1.22 Å and 2 Zn at 1.98 to 2.03 Å, and lies 0.6 Å off the site. At a charge of −1, with one unpaired electron and 48% of the atoms' spin on one C, it has 1 C at 1.74 Å and 2 Zn at 2.27 to 2.30 Å, where N had 1 C at 1.22 Å and 2 Zn at 1.98 to 2.03 Å, and lies 0.8 Å off the site. At a charge of −2, it has 1 C at 1.84 Å and 3 Zn at 2.25 to 2.50 Å, where N had 1 C at 1.22 Å and 2 Zn at 1.98 to 2.03 Å, and lies 0.8 Å off the site. At a charge of +2, it has 1 C at 1.72 Å, 1 N at 1.81 Å and 1 Zn at 2.41 Å, where N had 1 C at 1.22 Å and 1 Zn at 1.98 Å, and lies 0.7 Å off the site, and one Zn atom has moved 1.2 Å away from the defect's site. At a charge of +3, with one unpaired electron and 57% of the atoms' spin on one P and one N, it has 1 N at 1.66 Å and 1 C at 1.76 Å, where N had 1 C at 1.22 Å, and lies 1.1 Å off the site, and 2 Zn atoms have moved 1.1 Å off their sites.", "The defect's own relaxation in HSE06 gained 0.04 eV at +3, 1.34 eV at +2, 0.03 eV at +1, 0.03 eV at 0, 0.01 eV at −1 and 0.03 eV at −2. With self-interaction taken out, the study in r²SCAN traps a hole 1.02 eV from the valence-band top, at a charge of +1. Methods can differ by half an eV or more on such a carrier, even on one structure.", "The following capture's numbers are only for information, and aren't settled, since one of its two states isn't counted as stable. At a charge of +2 the defect can capture an electron from the conduction-band bottom, which frees 3.99 eV. The atoms then move, by 8.4 amu^½ Å in mass-weighted distance, and give 2.04 eV to phonons, so the emission peaks at 1.96 eV. Of that relaxation, 0.16 eV is the correction for the cell's size, mostly for the ions' polarisation beyond it. The motion and its forces are only those within the cell. By the forces that set off that motion, the phonons' mean energy is 73 meV, and so the Huang–Rhys factor is 28. That makes the band 0.91 eV wide at half its height in the cold, and 0.96 eV at 300 K. The two states' parabolas cross 0.47 eV up, which is the classical barrier to capture without light. Any error in HSE06's gap passes into these energies. This capture is at the level (+2/+1), 0.92 eV above the valence-band top and 3.99 eV below the conduction-band bottom. That isn't among the levels above, since the state at a charge of +1 misses being stable by 0.08 eV where it comes nearest. In that state, with one unpaired electron and 51% of the atoms' spin on one P, it has 1 C at 1.68 Å and 2 Zn at 2.33 to 2.45 Å, where N had 1 C at 1.22 Å and 2 Zn at 1.98 to 2.03 Å, and lies 0.4 Å off the site.", "That near the valence-band top, and at so high a charge, (+3/+2) may not lie in the gap at all, given the error of the correction for the cell's size. That near the conduction-band bottom, and at so high a charge, (−1/−2) may not lie in the gap at all, given the error of the correction for the cell's size.", "These further numbers aren't settled. A state at a charge of +4 isn't counted, since in the hybrid even the atoms far from the defect moved a long way. If it is counted, then by HSE06's own states, at +4, +3, +2, +1, 0, −1 and −2, (+4/+2) lies 0.50 eV above the valence-band top.", "HSE06 often makes so wide a gap too narrow, by a few tenths of an eV or, in the widest, by over 2 eV, so levels may lie further from one edge or both than is given, and one just inside the true gap may be missed.", "The remaining notes are on the crystal's structure and ground state.", "Learned potentials relaxed some other structures of this formula and put them higher, and DFT didn't calculate them, so one may still be lower."]}, "run_times": {"this_property": ["Our DFT code, r²SCAN single point (16 atoms, 45 k-points): 4 s on 4 vCPUs (AMD EPYC).", "Our DFT code, HSE06 single point with band energies (16 atoms, 45 k-points, bands at 4 k-points): 52 s on 16 vCPUs (AMD EPYC).", "Our DFT code, r²SCAN single point with band energies (16 atoms, 6×6×6 k-mesh, bands at 4 k-points): 13 s on 4 vCPUs (AMD EPYC).", "Our DFT code, r²SCAN DFPT Γ-point phonons, permittivity and Born charges with their ground state (16 atoms, 45 k-points, further k-points of its own for the field's response): 22 s on 16 vCPUs (AMD EPYC).", "pydefect, finite-size charge corrections, 46 runs: 2 to 7 s each on 4 vCPUs, summing to 2.1 min.", "Its runs, timed or not, include those on the perfect crystal, and the semilocal search for the defect's structures."]}}